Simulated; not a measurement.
{"formula": "Sr6PS2Br3", "space_group": "C2/m", "property": "relaxed structure and formation energy", "method": {"name": "r²SCAN+rVV10", "program": "dft"}, "notes": ["A learned potential took the relaxation's first steps, and DFT finished it. No distortion of lower symmetry was looked for, except any that an order of spins or orbitals brings, so the crystal may be unstable against one.", "The hull is built from a list of measured and predicted phases of these elements, in the same method. Most of those were relaxed by a learned potential and then loosely by DFT, which in a few left the potential's cell as it was.", "The states at the Fermi level are averaged over about 0.1 eV.", "A label such as Sr1 counts that element's sites, in the structure's order.", "Our list of phases has no other structure of this formula, so none was compared."], "values": {"formation_energy_eV_per_atom": -1.997, "energy_above_hull_meV_per_atom": 51, "cohesive_energy_eV_per_atom": 4.15, "band_gap_eV": 0.0, "states_at_fermi_level_per_eV_per_atom": 0.36, "unenhanced_sommerfeld_coefficient_mJ_per_K2_per_mol_of_atoms": 0.85, "density_g_per_cm3": 4.09, "volume_Å3_per_atom": 29.13, "magnetic_order": "none", "dimensions_of_bonding": 3, "is_polar": false, "nearest_neighbours_Å": {"Sr–P": 2.94, "Sr–S": 2.96, "Sr–Br": 3.2}, "neighbours": {"Sr1": "1 P at 2.95 Å, 2 S at 2.96 Å and 3 Br (2 at 3.21 and 1 at 3.22 Å) [SrPS₂Br₃ octahedron, angles 85 to 94°]", "Sr2": "1 P at 2.94 Å, 2 S at 2.96 Å and 3 Br (2 at 3.20 and 1 at 3.21 Å) [SrPS₂Br₃ octahedron, angles 85 to 95°]", "P": "6 Sr (4 at 2.94 and 2 at 2.95 Å)", "S": "6 Sr at 2.96 Å", "Br1": "6 Sr (4 at 3.20 and 2 at 3.22 Å)", "Br2": "6 Sr (2 at 3.20 and 4 at 3.21 Å)"}, "lowest_mixture_of_other_formulas": [{"formula": "Sr3PBr3", "space_group": "I4_132", "share_of_atoms": 0.583, "formation_energy_eV_per_atom": -2.089, "structure_is_by_analogy": true}, {"formula": "SrS", "space_group": "Fm-3m", "share_of_atoms": 0.333, "formation_energy_eV_per_atom": -2.489, "structure_is_from": "the Materials Project"}, {"formula": "Sr", "share_of_atoms": 0.083}], "energy_above_that_mixture_meV_per_atom": 51}, "structure": {"cell": {"a": 7.503, "b": 13.002, "c": 7.591, "beta": 109.22}, "sites": [["Sr", "4i", 0.2578, 0, 0.7796], ["Sr", "8j", 0.2387, 0.1656, 0.2193], ["P", "2a", 0, 0, 0], ["S", "4g", 0, 0.3335, 0], ["Br", "2d", 0, 0.5, 0.5], ["Br", "4h", 0, 0.1681, 0.5]], "relaxed_in": "r²SCAN+rVV10", "before_relaxation": {"source": "a calculated one from the Alexandria database", "space_group": "C2/m", "cell": {"a": 7.591, "b": 13.151, "c": 7.753, "beta": 109.02}, "sites": [["Sr", "4i", 0.2583, 0, 0.7837], ["Sr", "8j", 0.237, 0.1652, 0.2153], ["P", "2a", 0, 0, 0], ["S", "4g", 0, 0.3335, 0], ["Br", "2d", 0, 0.5, 0.5], ["Br", "4h", 0, 0.1678, 0.5]]}}, "notes_on_the_results": {"notes": ["Through its 1 P, 2 S and 3 Br, each Sr shares edges with 12 Sr, and corners with 6 Sr (Sr–P/S/Br–Sr 179 to 180°).", "The formation energy is relative to fcc Sr (ferromagnetic in r²SCAN+rVV10, unlike the real metal; the moments lower that metal by about 8 meV per Sr atom), black P (measured enthalpies usually start from red P or else from white P, which lies higher), orthorhombic S₈ and solid Br₂.", "No moments survive from a start with parallel spins."], "on_the_method": {"known_error": "On compounds with a large volume per atom in our tests, it missed measured formation enthalpies by 0.06 eV per atom and volumes by 1.7% on average. Its competing phases and elements may have used any of our builds. Put on one zero, their energies agreed within 0.13 meV per atom in nine of ten, but about one magnetic run in fifty ended in another state."}}, "run_times": {"relaxation_and_ground_state": ["The learned potential PET-MAD, first guess at the structure, which DFT may not use (12 atoms): 10 s on 4 vCPUs (AMD EPYC).", "r²SCAN+rVV10 single point (12 atoms, 3×3×3 k-mesh, spin-polarised): 21 s on 4 vCPUs (Intel Xeon).", "r²SCAN+rVV10 single point, 3 runs (12 atoms): from 7 s (96 k-points, light settings) to 18 s (294 k-points) on 16 vCPUs (Intel Xeon), summing to 39 s.", "r²SCAN+rVV10 relaxation (12 atoms, 5×5×5 k-mesh, 5 steps): 26 s on 16 vCPUs (Intel Xeon).", "r²SCAN+rVV10 single point with band energies (12 atoms, 135 k-points, bands at 211 k-points): 23 s on 16 vCPUs (Intel Xeon).", "Together these used 26 vCPU-minutes."]}}